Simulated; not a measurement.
{"formula": "Rb2NpPuSe4", "space_group": "P2/m", "property": "magnetic ordering temperature, exchange couplings and magnons", "method": {"name": "r²SCAN+rVV10 fit to collinear orders' energies, with a classical Monte Carlo", "program": "The DFT code and UppASD 6.0.2", "known_error": "Our tests had too few crystals with such spins to give its error."}, "notes": ["The couplings are from the energies of collinear orders, with the relaxed crystal held. 25 runs were made, in cells of up to 32 atoms. The k-meshes have 24 to 80 points.", "The Curie–Weiss temperature is much rougher than an ordering temperature, and can have the wrong sign where couplings compete.", "The remaining notes are on the crystal's structure and ground state.", "A partly filled 5f shell has several states in r²SCAN, and a calculation can end in one that is up to 0.1 eV per atom above the lowest, with another gap and another ranking of the magnetic orders.", "The ground state's moments on neptunium and plutonium are the spins alone, without the orbital moments that spin–orbit coupling brings. The real moments on neptunium and plutonium, and their order, may be quite different, or they may vanish.", "r²SCAN puts the filled 5f levels of neptunium and plutonium too high and the empty ones too low, so the real gap may be much wider than r²SCAN's.", "With spin–orbit coupling a gap in r²SCAN+rVV10 is usually too narrow, so it needn't be nearer the real one than the gap without.", "r²SCAN+rVV10 can choose the wrong magnetic order, or give one to a crystal that really has none."], "caution": "Some of these results are doubtful; see the notes after them.", "values": {"curie_temperature_K": null}, "structure": {"cell": {"a": 7.46, "b": 4.345, "c": 8.261, "beta": 107.7}, "sites": [["Rb", "1a", 0, 0, 0], ["Rb", "1e", 0.5, 0.5, 0], ["Np", "1f", 0, 0.5, 0.5], ["Pu", "1g", 0.5, 0, 0.5], ["Se", "2m", 0.2339, 0, 0.7006], ["Se", "2n", 0.2674, 0.5, 0.3002]], "relaxed_in": "r²SCAN+rVV10", "starting_structure": "a calculated one from the Alexandria database"}, "ground_state": {"method": "r²SCAN+rVV10", "program": "dft", "energy_above_hull_meV_per_atom": 0, "magnetic_order": "ferromagnetic"}, "notes_on_the_results": {"notes": ["The fit is too poor for any of the figures below to be given as a value. Such a misfit comes from couplings of more than two spins, from orbitals that are filled differently in different orders, or from longer couplings than could be fitted.", "They are fitted to E = −Σ J e·e over pairs of unit vectors, so a positive J favours parallel spins. There are 7 couplings, out to 8.3 Å, which take in those of longer bonds. Of the couplings, 6 are too small to tell from none, and taken as none. The fit has no separate term for 2 bonds within that reach, the shortest at 8.26 Å, so their couplings are either missing or taken in by others. The model lacks a coupling between spins two steps apart along a row of neighbours, at 8.7 Å. The fit misses the energies by 28 meV per spin, where those energies span 130 meV per spin. The spins are Np 4.0 and Pu 5.0 μB, by the orders' net moments. Spin–orbit coupling is left out, and the functional describes the f moments of Np and Pu badly, so what follows may be far from the truth.", "The chief couplings in meV, each with the first atom's number of such neighbours: Np–Pu +13.0 (4 at 4.32 Å).", "All of one atom's couplings add up to: Np +51.9, Pu +51.9 meV.", "In the model this order is stable against every small turn, so no spiral, canting or other order lies lower.", "In a classical Monte Carlo (UppASD) it orders at 85 K, against 201 K in mean field. In one direction its order has next to no stiffness, since its layers or chains are hardly coupled or since couplings cancel, and a lone layer or chain of such spins never quite orders. So the Monte Carlo's figure is only an estimate: the temperature at which the order spreads across the finite sample that was simulated, or across one of its layers. Whether and where the real crystal orders would depend on its anisotropy and on quantum fluctuations, which are left out. The Curie–Weiss temperature is +196 K for these classical spins.", "Magnons, by UppASD's linear spin-wave theory without anisotropy: their band is 47 meV wide, and some spins twist almost freely, at least in one direction, so no stiffness is given for the long waves.", "With the same couplings, quantum spins that all had one S would have mean-field and Curie–Weiss temperatures (S + 1)/S times as large as these classical ones. But the model's moments differ in size, and if the real spins do too, no such factor holds.", "The remaining notes are on the crystal's structure and ground state.", "The gap depends on the magnetic order: on the k-points of the final runs in r²SCAN+rVV10, an order with opposed spins at +15.1 meV per Np or Pu atom has a gap about 0.5 eV wider than the given order's."]}, "run_times": {"this_property": ["r²SCAN+rVV10 single point, 2 runs (8 atoms, 80 k-points, spin-polarised): 7.7 to 10 min each on 4 vCPUs (Intel Xeon).", "r²SCAN+rVV10 single point, 21 runs (spin-polarised): from 3.8 min (16 atoms, 48 k-points) to 44 min (32 atoms, 24 k-points) on 16 vCPUs (Intel Xeon), summing to 7.1 h.", "r²SCAN+rVV10 single point, 2 runs (32 atoms, 24 k-points, spin-polarised): 46 min to 1.8 h each on 32 vCPUs (Intel Xeon).", "r²SCAN+rVV10 single point, with its SCF unconverged, 2 runs (32 atoms, 24 k-points, spin-polarised): 16 min each on 16 vCPUs.", "UppASD, classical Heisenberg Monte Carlo temperature scan with the model's ground state and spin waves (2 spins and 4 couplings per cell, supercells of some thousands of spins): 23 s on 16 vCPUs (AMD EPYC).", "Together these used 207 vCPU-hours."]}}